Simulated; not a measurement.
{"material": "amorphous SiO₂/largely crystalline HfO₂ with an oxide layer of 75% Tc and 25% Zr", "family": "dipole layers between amorphous silica and largely crystalline hafnia", "design": {"dopant": "Tc", "codopant": "Zr", "share": 25}, "added_cations_1e14_per_cm2": {"Tc": 5.44, "Zr": 1.81}, "method": "Learned potentials made this structure. NEP89 quenched the two films, and PET-MAD relaxed them, and then, with every mass set to 25 u, melted the middle of the stack at 5000 K, held it at 3200 K for 4.5 ps, cooled it to 1400 K in 9 ps and then to 100 K, and relaxed it. r²SCAN at 500 eV (PAW, Γ point, dipole correction) then relaxed it for up to 12 steps, towards 0.12 eV/Å. Atoms tagged 0 stayed where the potentials put them, and those tagged 2 moved as one body. The undoped stacks' and crystalline oxides' values were calculated beforehand in the DFT code, with the same PAW files. A threshold shift is the vacuum step of a blank, which is the same stack with a layer of HfO₂, less this stack's. In trials with Tc alone, no chain of bonds joined the silica to the hafnia in 8 of 11 cells. The shift of such a cell is that of two separate faces with the oxide between them, and not of a bonded gate stack.", "check_against_measurements": "This method missed its check: for six elements, differences between mean shifts were 0.32 V off, where 0.25 was allowed and predicting no change gives 0.44. That supports a large change's direction, and not its size. The other quantities are unchecked. No measured shift was compared for Tc. No measured shift was compared for Zr.", "limits": "There is no silicon channel, gate metal or fixed charge, and the layer was put at the interface by hand. The potentials have no explicit long-range electrostatics. PET-MAD's energies favour large dipoles more than r²SCAN's do, so it probably exaggerates differences between layers. The slab's free faces can set its gap. The melt's height is fixed by an assumed volume for each oxide, which the added thickness mostly repeats.", "note": "This is one small glass. Its step scatters from glass to glass by 0.6 to 1.2 V, depending on the layer, so only the mean of many is a prediction. A state's shares are as the DFT code divides it among the atoms, and another division would give other shares.", "zero_of_the_shifts": "The blank only adds HfO₂ to HfO₂, which should shift nothing, yet its vacuum step lies 0.26 ± 0.05 V from that of the stack with no layer, for an unknown cause. So the zero of these shifts is unsure by about that much, and those from the blank were mostly more negative than the measured ones. This layer's mean shift is negative from the blank and positive from the stack with no layer, so the calculation doesn't show which way it moves a threshold.", "r2SCAN": {"vacuum_step_hafnia_less_silica_eV": -0.78, "slab_gap_eV": 0.952, "highest_filled_state_shares": {"Si": 0.0, "O": 0.91, "Hf": 0.08, "Tc": 0.0, "Zr": 0.0}, "lowest_empty_state_shares": {"Si": 0.02, "O": 0.47, "Hf": 0.0, "Tc": 0.51, "Zr": 0.0}, "threshold_shift_V": -1.362, "largest_force_left_eV_per_angstrom": 0.39, "dopants": {"Tc": {"effective_coordination_number": 4.08, "oxygen_bond_angstrom": 1.746, "share_of_its_oxygens_on_Si": 0.15, "share_of_its_oxygens_on_Hf": 0.37}, "Zr": {"effective_coordination_number": 5.42, "oxygen_bond_angstrom": 2.121, "share_of_its_oxygens_on_Si": 0.09, "share_of_its_oxygens_on_Hf": 0.64}}, "Si_O_Si_bridges": 44, "oxygens_on_one_Si": 8, "O_O_bonds": 0}, "structure_from_the_learned_potentials": {"cell_angstrom": [10.5, 10.5, 32.0], "elements": "Si Si O O O Si O Si Si O O Si O O Si O O O O O O Si O O Si Si Si Si O O O Si O O O O Si O Si O O O O O Si O O O Si O O Si O Si O O Si O O O Si O Si O O O O O Si O Si O Hf O Hf O O O O O O O O O Hf Hf Hf Hf O O O O O O O Hf Hf Hf O O O O O Hf Hf O O O O Hf O Hf O O O Hf O Hf Hf O Hf O O Hf O O O O Hf Hf Hf O Hf O O O O O Hf O Hf O O O O O Tc O O O O O O O Zr O Tc O O Zr O O Tc O O O Tc O Tc O O O O O Tc O O", "tags": "110100111011100001001011010000100110001000000011011111000101111100111011111111111121212121222112112221222221222212122122121212212121112121111222111111111111111111111111111111111", "positions_angstrom": [[7.964, 5.488, 15.001], [5.755, 7.57, 9.79], [6.332, 1.3, 5.445], [5.142, 1.508, 18.098], [5.314, 8.679, 8.653], [4.929, 1.329, 6.299], [9.844, 9.429, 11.16], [8.45, 5.046, 10.331], [0.254, 10.075, 14.195], [9.841, 3.925, 7.172], [7.729, 5.212, 11.655], [8.819, 1.043, 12.177], [9.854, 5.698, 9.889], [1.359, 10.039, 5.692], [8.41, 9.022, 7.639], [3.289, 8.158, 5.872], [5.456, 6.79, 6.669], [0.832, 7.862, 9.714], [3.045, 9.826, 7.885], [9.927, 9.384, 7.21], [4.513, 6.601, 10.251], [8.284, 3.799, 7.634], [1.804, 1.662, 11.286], [9.365, 0.363, 13.623], [10.483, 0.13, 6.337], [9.718, 7.317, 13.091], [7.74, 1.018, 6.22], [6.879, 6.454, 7.363], [4.402, 2.863, 6.379], [0.426, 1.409, 7.207], [9.749, 1.607, 11.016], [3.821, 6.833, 6.651], [3.861, 0.31, 5.609], [4.306, 0.215, 10.142], [7.221, 4.228, 14.319], [8.003, 7.577, 7.034], [0.567, 2.962, 7.599], [3.082, 6.84, 8.13], [0.622, 1.63, 10.176], [7.867, 2.301, 7.206], [8.279, 9.181, 9.231], [9.19, 0.723, 5.466], [6.716, 6.516, 8.982], [3.444, 5.372, 6.025], [4.472, 10.071, 8.658], [1.948, 3.514, 7.024], [8.162, 2.441, 12.639], [3.928, 0.726, 12.496], [2.856, 9.693, 6.255], [9.156, 6.206, 14.179], [0.338, 6.642, 12.091], [3.404, 5.821, 9.334], [6.575, 8.328, 10.911], [6.937, 2.821, 13.601], [8.104, 3.951, 9.226], [0.556, 2.949, 9.217], [3.469, 4.04, 6.974], [0.002, 8.491, 13.929], [7.447, 10.14, 7.001], [8.436, 7.919, 12.32], [2.379, 0.378, 12.132], [0.766, 0.19, 9.419], [0.674, 6.449, 10.507], [8.3, 5.178, 16.534], [3.98, 4.497, 8.48], [5.157, 0.792, 7.833], [2.04, 5.597, 10.206], [7.673, 10.437, 11.802], [0.732, 9.348, 10.346], [7.414, 4.981, 6.938], [8.153, 8.998, 10.996], [2.039, 9.507, 11.323], [7.535, 6.33, 22.343], [5.765, 10.052, 16.177], [7.289, 1.254, 22.411], [5.786, 1.397, 20.869], [7.91, 10.116, 21.489], [5.677, 10.377, 22.841], [5.856, 7.654, 22.911], [2.469, 5.197, 22.658], [0.809, 2.974, 17.352], [9.381, 2.256, 22.883], [2.315, 9.439, 26.546], [4.079, 3.05, 21.155], [2.313, 2.755, 25.021], [4.189, 1.224, 22.281], [5.812, 8.004, 25.026], [9.23, 8.73, 20.977], [4.063, 6.6, 24.54], [5.812, 2.604, 22.986], [9.314, 9.435, 26.551], [7.562, 9.122, 24.733], [2.312, 1.379, 26.493], [9.308, 7.691, 22.845], [1.564, 5.932, 18.438], [4.065, 0.089, 26.118], [9.844, 9.922, 17.282], [9.394, 3.704, 21.277], [2.313, 6.629, 26.496], [0.563, 9.122, 24.73], [0.566, 6.601, 24.539], [3.916, 10.252, 20.809], [0.563, 3.872, 24.728], [5.813, 2.756, 25.021], [7.564, 0.088, 26.119], [2.311, 4.187, 26.547], [7.562, 6.602, 24.54], [3.448, 5.326, 20.395], [4.062, 1.351, 24.537], [7.564, 5.339, 26.119], [0.566, 1.35, 24.535], [9.313, 2.754, 25.02], [9.313, 5.14, 22.754], [5.814, 4.183, 26.55], [0.358, 9.891, 21.507], [4.063, 5.339, 26.121], [7.564, 1.35, 24.536], [6.078, 3.528, 20.674], [0.564, 5.338, 26.118], [9.314, 6.626, 26.493], [0.68, 1.146, 22.414], [4.064, 3.873, 24.732], [2.243, 7.74, 22.864], [9.313, 8.004, 25.024], [0.724, 4.648, 21.113], [4.066, 9.125, 24.729], [9.313, 1.374, 26.489], [0.446, 10.424, 15.734], [2.314, 8.005, 25.023], [2.352, 9.052, 21.288], [0.564, 0.089, 26.117], [0.396, 8.02, 17.109], [4.16, 6.409, 22.408], [1.535, 0.237, 13.493], [5.813, 9.433, 26.555], [4.093, 7.612, 15.482], [9.314, 4.185, 26.548], [2.146, 2.616, 22.537], [8.162, 4.966, 18.527], [7.925, 5.066, 20.681], [0.566, 6.239, 22.497], [5.814, 1.373, 26.488], [7.564, 3.873, 24.73], [5.81, 6.624, 26.496], [6.371, 4.164, 18.835], [9.494, 6.509, 18.838], [5.273, 7.364, 14.326], [4.123, 7.832, 21.035], [9.597, 9.069, 19.067], [1.051, 0.577, 18.5], [4.626, 6.428, 13.116], [9.498, 3.674, 19.102], [8.345, 9.545, 16.063], [5.577, 2.703, 12.709], [7.222, 10.218, 14.665], [3.499, 9.871, 17.753], [0.629, 7.295, 18.69], [5.743, 5.192, 22.015], [1.836, 8.473, 19.297], [5.79, 9.164, 21.215], [7.806, 2.562, 20.956], [9.228, 1.333, 17.94], [2.517, 4.011, 20.992], [5.829, 8.915, 13.718], [0.06, 1.979, 20.588], [5.978, 9.488, 19.034], [0.205, 2.082, 18.624], [7.407, 7.69, 20.863], [5.096, 10.36, 17.788], [6.377, 1.757, 10.366], [4.005, 2.972, 10.544], [0.397, 7.306, 20.808], [1.973, 3.142, 19.613], [6.872, 1.619, 14.704], [4.925, 1.76, 11.187], [2.416, 0.097, 22.697], [6.704, 6.613, 15.098]]}, "structure_after_r2SCAN": {"cell_angstrom": [10.5, 10.5, 32.0], "elements": "Si Si O O O Si O Si Si O O Si O O Si O O O O O O Si O O Si Si Si Si O O O Si O O O O Si O Si O O O O O Si O O O Si O O Si O Si O O Si O O O Si O Si O O O O O Si O Si O Hf O Hf O O O O O O O O O Hf Hf Hf Hf O O O O O O O Hf Hf Hf O O O O O Hf Hf O O O O Hf O Hf O O O Hf O Hf Hf O Hf O O Hf O O O O Hf Hf Hf O Hf O O O O O Hf O Hf O O O O O Tc O O O O O O O Zr O Tc O O Zr O O Tc O O O Tc O Tc O O O O O Tc O O", "tags": "110100111011100001001011010000100110001000000011011111000101111100111011111111111121212121222112112221222221222212122122121212212121112121111222111111111111111111111111111111111", "positions_angstrom": [[7.887, 5.383, 14.892], [5.752, 7.563, 9.78], [6.332, 1.3, 5.445], [4.818, 1.04, 17.594], [5.314, 8.679, 8.653], [4.929, 1.329, 6.299], [9.823, 9.274, 11.11], [8.45, 5.122, 10.253], [0.299, 10.008, 14.149], [9.841, 3.925, 7.172], [7.792, 5.416, 11.584], [8.852, 1.061, 12.137], [9.858, 5.72, 9.739], [1.359, 10.039, 5.692], [8.41, 9.022, 7.639], [3.289, 8.158, 5.872], [5.456, 6.79, 6.669], [0.88, 7.853, 9.647], [3.045, 9.826, 7.885], [9.927, 9.384, 7.21], [4.503, 6.614, 10.244], [8.284, 3.799, 7.634], [1.72, 1.619, 11.337], [9.504, 0.325, 13.462], [10.483, 0.13, 6.337], [9.645, 7.322, 13.1], [7.74, 1.018, 6.22], [6.879, 6.454, 7.363], [4.402, 2.863, 6.379], [0.426, 1.409, 7.207], [9.677, 1.525, 10.864], [3.821, 6.833, 6.651], [3.861, 0.31, 5.609], [4.278, 0.189, 10.141], [7.168, 4.04, 14.317], [8.003, 7.577, 7.034], [0.567, 2.962, 7.599], [3.082, 6.84, 8.13], [0.613, 1.605, 10.15], [7.867, 2.301, 7.206], [8.279, 9.181, 9.231], [9.19, 0.723, 5.466], [6.716, 6.516, 8.982], [3.444, 5.372, 6.025], [4.472, 10.071, 8.658], [1.948, 3.514, 7.024], [8.231, 2.473, 12.578], [3.925, 0.717, 12.462], [2.856, 9.693, 6.255], [9.08, 6.128, 14.086], [0.163, 6.664, 11.981], [3.396, 5.818, 9.333], [6.627, 8.282, 10.894], [6.966, 2.637, 13.559], [8.104, 3.951, 9.226], [0.556, 2.949, 9.217], [3.469, 4.04, 6.974], [0.084, 8.417, 13.868], [7.447, 10.14, 7.001], [8.324, 8.172, 12.592], [2.374, 0.348, 12.151], [0.784, 0.158, 9.411], [0.643, 6.453, 10.44], [8.215, 5.129, 16.419], [3.98, 4.497, 8.48], [5.157, 0.792, 7.833], [2.028, 5.599, 10.212], [7.66, 10.462, 11.777], [0.737, 9.31, 10.32], [7.414, 4.981, 6.938], [8.143, 9.019, 10.968], [1.999, 9.479, 11.345], [7.428, 6.002, 22.075], [5.744, 9.612, 15.769], [7.194, 0.895, 22.143], [5.682, 1.037, 20.578], [7.791, 9.78, 21.153], [5.574, 10.022, 22.542], [5.76, 7.322, 22.629], [2.4, 4.847, 22.384], [0.681, 2.594, 17.057], [9.271, 1.893, 22.624], [2.216, 9.081, 26.274], [3.955, 2.695, 20.87], [2.213, 2.397, 24.749], [4.072, 0.872, 22.007], [5.713, 7.646, 24.754], [9.129, 8.393, 20.702], [3.964, 6.243, 24.268], [5.711, 2.244, 22.7], [9.215, 9.077, 26.279], [7.463, 8.765, 24.462], [2.213, 1.021, 26.221], [9.216, 7.342, 22.547], [1.548, 5.661, 18.141], [3.966, -0.268, 25.846], [9.598, 9.413, 16.946], [9.311, 3.337, 21.042], [2.214, 6.271, 26.224], [0.464, 8.764, 24.458], [0.467, 6.244, 24.267], [3.804, 9.921, 20.511], [0.464, 3.514, 24.456], [5.714, 2.398, 24.749], [7.465, -0.27, 25.847], [2.211, 3.83, 26.275], [7.462, 6.245, 24.268], [3.406, 5.054, 20.137], [3.963, 0.994, 24.265], [7.464, 4.981, 25.847], [0.466, 0.993, 24.263], [9.214, 2.397, 24.748], [9.211, 4.804, 22.501], [5.715, 3.826, 26.278], [0.23, 9.559, 21.268], [3.963, 4.981, 25.85], [7.465, 0.993, 24.264], [5.976, 3.168, 20.421], [0.465, 4.98, 25.846], [9.214, 6.268, 26.222], [0.599, 0.808, 22.165], [3.964, 3.515, 24.461], [2.153, 7.385, 22.583], [9.214, 7.647, 24.753], [0.639, 4.312, 20.91], [3.967, 8.767, 24.457], [9.214, 1.017, 26.217], [0.342, 10.29, 15.717], [2.215, 7.647, 24.752], [2.233, 8.716, 21.006], [0.465, -0.268, 25.845], [0.234, 7.656, 16.808], [4.082, 6.111, 22.131], [1.65, 0.16, 13.572], [5.713, 9.075, 26.283], [3.831, 7.163, 15.098], [9.215, 3.828, 26.276], [2.082, 2.255, 22.311], [8.088, 4.626, 18.359], [7.837, 4.734, 20.433], [0.46, 5.913, 22.236], [5.715, 1.015, 26.216], [7.465, 3.515, 24.459], [5.711, 6.266, 26.224], [6.322, 3.751, 18.573], [9.48, 6.162, 18.695], [5.117, 7.036, 14.047], [4.029, 7.518, 20.748], [9.518, 8.734, 18.795], [1.313, 0.491, 18.541], [4.698, 5.928, 12.874], [9.428, 3.302, 18.852], [8.244, 9.102, 15.568], [5.611, 2.659, 12.626], [7.169, 9.785, 14.141], [3.439, 9.231, 17.234], [0.568, 6.977, 18.425], [5.644, 4.862, 21.743], [1.736, 8.209, 18.98], [5.682, 8.872, 20.879], [7.702, 2.228, 20.706], [9.268, 0.812, 17.786], [2.464, 3.745, 20.743], [5.525, 8.595, 13.354], [0.006, 1.694, 20.387], [5.873, 9.151, 18.65], [0.167, 1.719, 18.386], [7.31, 7.346, 20.576], [4.965, 9.896, 17.337], [6.305, 1.768, 10.232], [3.92, 2.931, 10.546], [0.401, 7.018, 20.542], [1.885, 2.99, 19.32], [6.897, 1.238, 14.388], [4.907, 1.755, 11.154], [2.322, -0.271, 22.422], [6.59, 6.478, 14.903]]}, "run_times": ["melt and quench of 2 cells with the learned potential PET-MAD, 64 runs (177 atoms): 2,389 to 5,946 s each on 4 vCPUs (AMD EPYC, Intel Xeon).", "r²SCAN relaxation, 128 runs (177 atoms): 175 to 1,146 s each on 16 vCPUs (AMD EPYC, Intel Xeon).", "HSE06 single point, 2 runs (177 atoms): 829 to 1,433 s each on 16 vCPUs (AMD EPYC, Intel Xeon)."]}